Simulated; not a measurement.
{"formula": "Sc2NiPd", "space_group": "Fm-3m", "property": "Bader charges", "method": {"name": "r²SCAN, with Bader's analysis of the density", "program": "our DFT code", "known_error": "In our tests on over 100 crystals, our DFT code's and VASP's mean charges of an element differed by 0.01 e in the median, and by about 0.3 e at most, in perchlorates, where our DFT code's match a calculation with all the electrons."}, "notes": ["A Bader charge is not an oxidation state: in a salt it's usually smaller, and in an alloy it also counts how the atoms share the space.", "Our own script averages the atoms' charges, and gives any maximum of the density on a bond between two like atoms of a non-metal or metalloid to those atoms.", "Electrons between the atoms, as in an electride, count as an atom's unless the density has a maximum there."], "caution": "The crystal's structure or ground state is in some doubt; see the notes after the results.", "structure": {"cell": {"a": 6.454}, "sites": [["Sc", "8c", 0.25, 0.25, 0.25], ["Ni", "4a", 0, 0, 0], ["Pd", "4b", 0.5, 0.5, 0.5]], "relaxed_in": "r²SCAN", "starting_structure": "a calculated one from the Alexandria database"}, "values": {"mean_charges_e": {"Sc": 1.55, "Ni": -1.34, "Pd": -1.75}, "mean_basin_volumes_Å3": {"Sc": 10.9, "Ni": 20.6, "Pd": 24.9}}, "ground_state": {"method": "r²SCAN", "program": "our DFT code", "energy_above_hull_meV_per_atom": 20, "magnetic_order": "none"}, "notes_on_the_results": {"notes": ["The remaining notes are on the crystal's structure and ground state.", "Another structure of this formula, one from Alexandria in space group P4/mmm, lies 19 meV per atom below the crystal."]}, "run_times": {"this_property": ["Our DFT code, r²SCAN single point with Bader charges (4 atoms, 15×15×15 k-mesh): 20 s on 4 vCPUs (Intel Xeon)."]}}